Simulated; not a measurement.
{"formula": "CaMg14Bi", "space_group": "Amm2", "property": "Bader charges", "method": {"name": "r²SCAN, with Bader's analysis of an all-electron density by linearised augmented plane waves (LAPW), on the structure that was relaxed by PAW", "program": "The DFT code, after a first analysis in the DFT code", "known_error": "LAPW is used since a first analysis by PAW showed a very flat density between the atoms. There a small change of the density can create, remove or multiply the electrons outside the atoms, and the DFT code warns that even a small error or strain can change an atom's charge by over 1 e. We give no figure for LAPW's own error, and these values are for one functional, one volume and one k-mesh, and for its default basis. A larger basis can still change or remove a faint maximum."}, "notes": ["Sites are numbered by element in the order of the structure's list, and are given only where an element's atoms differ by 0.05 e or more.", "A Bader charge is not an oxidation state: in a salt it's usually smaller, and in an alloy it also counts how the atoms share the space.", "Our own script averages the atoms' charges, and gives any maximum of the density on a bond between two like atoms of a non-metal or metalloid to those atoms.", "Electrons between the atoms, as in an electride, count as an atom's unless the density has a maximum there.", "The values leave out spin–orbit coupling."], "caution": "The crystal's structure or ground state is in some doubt; see the notes after the results.", "values": {"mean_charges_e": {"Ca": 1.19, "Mg": 0.08, "Bi": -2.32}, "charges_of_unlike_sites_e": {"Mg1": -0.21, "Mg2": 0.22, "Mg3": 0.36, "Mg4": 0.08, "Mg5": 0.09, "Mg6": 0.06, "Mg7": -0.01}, "mean_basin_volumes_Å3": {"Ca": 15.5, "Mg": 22.5, "Bi": 51.3}}, "structure": {"cell": {"a": 10.539, "b": 6.358, "c": 11.412}, "sites": [["Ca", "2a", 0, 0, 0], ["Mg", "2b", 0.5, 0, 0.0014], ["Mg", "2b", 0.5, 0, 0.5038], ["Mg", "4c", 0.2479, 0, 0.6672], ["Mg", "4c", 0.2579, 0, 0.1666], ["Mg", "4d", 0, 0.2455, 0.2497], ["Mg", "4e", 0.5, 0.2477, 0.7501], ["Mg", "8f", 0.2622, 0.2493, 0.9122], ["Bi", "2a", 0, 0, 0.4938]], "relaxed_in": "r²SCAN", "starting_structure": "a calculated one from the Alexandria database"}, "ground_state": {"method": "r²SCAN", "program": "dft", "energy_above_hull_meV_per_atom": 99, "magnetic_order": "none"}, "notes_on_the_results": {"notes": ["LAPW finds no maxima of the density that belong to no atom, but a small change of the density could create some.", "A run by PAW on the same build, with a cutoff of 700 eV, has no electrons outside the atoms, and the same charges within 0.02 e.", "The remaining notes are on the crystal's structure and ground state.", "Learned potentials relaxed some other structures of this formula and put them higher, and DFT didn't calculate them, so one may still be lower."]}, "run_times": {"this_property": ["r²SCAN single point with Bader charges (16 atoms, 648 k-points): 33 s on 16 vCPUs (AMD EPYC).", "r²SCAN all-electron LAPW single point with Bader charges (16 atoms, 648 k-points): 9.3 min on 4 vCPUs (Intel Xeon).", "r²SCAN single point with Bader charges (16 atoms, 648 k-points, 700 eV cutoff): 1.7 min on 4 vCPUs (Intel Xeon).", "Together these used 53 vCPU-minutes."]}}